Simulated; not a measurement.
{"formula": "Zr2Ti2C3", "space_group": "C2/m", "property": "relaxed structure and formation energy", "method": {"name": "r²SCAN", "program": "dft", "known_error": "On alloys and other crystals with few anions or none in our tests, it missed measured formation enthalpies by 0.05 eV per atom and volumes by 1.5% on average. Its competing phases and elements may have used any of our builds. Put on one zero, their energies agreed within 0.13 meV per atom in nine of ten, but about one magnetic run in fifty ended in another state."}, "notes": ["A learned potential took the relaxation's first steps, and DFT finished it. No distortion of lower symmetry was looked for, except any that an order of spins or orbitals brings, so the crystal may be unstable against one.", "The hull is built from a list of measured and predicted phases of these elements, in the same method. Most of those were relaxed by a learned potential and then loosely by DFT, which in a few left the potential's cell as it was.", "In our tests the cohesive energies of 22 transition metals missed by 0.4 eV per atom on average, and a compound carries its elements' errors in proportion.", "The states at the Fermi level are averaged over about 0.1 eV.", "A label such as C1 counts that element's sites, in the structure's order.", "Our list of phases has no other structure of this formula, so none was compared."], "structure": {"cell": {"a": 10.86, "b": 3.256, "c": 5.478, "beta": 104.39}, "sites": [["Zr", "4i", 0.3814, 0, 0.1364], ["Ti", "4i", 0.1438, 0, 0.3528], ["C", "2a", 0, 0, 0], ["C", "4i", 0.2504, 0, 0.7373]], "relaxed_in": "r²SCAN", "before_relaxation": {"source": "a calculated one from the Alexandria database", "space_group": "C2/m", "cell": {"a": 10.885, "b": 3.266, "c": 5.494, "beta": 104.3}, "sites": [["Zr", "4i", 0.3814, 0, 0.1357], ["Ti", "4i", 0.1436, 0, 0.3531], ["C", "2a", 0, 0, 0], ["C", "4i", 0.2506, 0, 0.7367]]}}, "values": {"formation_energy_eV_per_atom": -0.926, "energy_above_hull_meV_per_atom": 15, "cohesive_energy_eV_per_atom": 7.15, "band_gap_eV": 0.0, "states_at_fermi_level_per_eV_per_atom": 0.38, "unenhanced_sommerfeld_coefficient_mJ_per_K2_per_mol_of_atoms": 0.89, "density_g_per_cm3": 5.56, "volume_Å3_per_atom": 13.4, "magnetic_order": "none", "dimensions_of_bonding": 3, "is_polar": false, "nearest_neighbours_Å": {"Ti–C": 2.12, "Zr–C": 2.29}, "neighbours": {"Zr": "5 C (1 at 2.29, 2 at 2.31 and 2 at 2.38 Å), 7 Ti at 3.09 to 3.31 Å and 5 Zr (2 at 3.26, 1 at 3.28 and 2 at 3.30 Å)", "Ti": "4 C (2 at 2.12, 1 at 2.14 and 1 at 2.16 Å), 4 Ti (2 at 2.95 and 2 at 3.26 Å) and 7 Zr at 3.09 to 3.31 Å", "C1": "2 Ti at 2.16 Å and 4 Zr at 2.31 Å", "C2": "3 Ti (2 at 2.12 and 1 at 2.14 Å) and 3 Zr (1 at 2.29 and 2 at 2.38 Å)"}, "lowest_mixture_of_other_formulas": [{"formula": "Zr6C5", "space_group": "C2/m", "share_of_atoms": 0.524, "formation_energy_eV_per_atom": -0.975, "structure_is_from": "Alexandria"}, {"formula": "Ti3C2", "space_group": "Fddd", "share_of_atoms": 0.476, "formation_energy_eV_per_atom": -0.903, "structure_is_from": "Alexandria"}], "energy_above_that_mixture_meV_per_atom": 15}, "notes_on_the_results": {"notes": ["Through its 5 C, Zr shares edges with 5 Zr and 3 Ti, and corners with 2 Zr (Zr–C–Zr 180°) and 7 Ti. Through its 4 C, Ti shares edges with 3 Zr and 2 Ti, and corners with 7 Zr and 3 Ti (Ti–C–Ti 100 to 180°).", "The formation energy is relative to ω-Zr (lower in r²SCAN than its usual form), ω-Ti (lower in r²SCAN than its usual form) and graphite.", "The relaxed crystal is itself among the listed phases, one from Alexandria.", "No lower state came from starting with parallel or opposed spins."]}, "run_times": {"relaxation_and_ground_state": ["The learned potential PET-MAD, first guess at the structure, which DFT may not use (7 atoms): 10 s on 4 vCPUs (Intel Xeon).", "r²SCAN single point, 13 runs: from 7 s (7 atoms, 392 k-points, spin-polarised, light settings) to 1.7 min (14 atoms, 196 k-points, spin-polarised, light settings) on 4 vCPUs, summing to 6.2 min.", "r²SCAN relaxation (7 atoms, 432 k-points, 5 steps): 16 s on 4 vCPUs (Intel Xeon 6975P-C).", "r²SCAN single point with band energies (7 atoms, 432 k-points, bands at 614 k-points): 26 s on 4 vCPUs (Intel Xeon 6975P-C).", "Together these used 28 vCPU-minutes."]}}